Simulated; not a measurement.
{"formula": "NiIrSbO6", "space_group": "P4_2nm", "property": "electric field gradients and quadrupole couplings", "method": {"name": "r²SCAN+U (U = 2.4 eV on Ni)", "program": "our DFT code", "known_error": "These runs use our DFT code's usual PAW data, as the ground state did."}, "notes": ["The gradients are for atoms at rest. Vzz is the tensor's principal value of largest size. A coupling is the size of eQVzz/h, for the isotope's tabulated quadrupole moment Q (Stone, IAEA, INDC(NDS)-0833, 2021). A site's number counts its element's sites in the structure's order.", "Spin–orbit coupling is left out, which can move the gradients at and beside Ir and Sb. In our tests it moved some heavy elements' by next to nothing, and Bi's in Bi₂Se₃ by over half.", "The gradients are those of the magnetic state, whose order, uneven filling of the orbitals or slight distortion can give a site a gradient or an asymmetry that the structure's symmetry forbids. Where it makes a site's atoms differ, the largest is given. An NQR line leaves out the hyperfine field of that order, which would split it.", "The gradient at Ir depends on how its open d shell is filled, which spin–orbit coupling, left out here, can change. In our tests on four salts of Fe with nearly degenerate d orbitals, the splittings were mostly 1.6 to 3 times too large.", "The remaining notes are on the crystal's structure and ground state.", "The magnetic orders were compared without spin–orbit coupling, which is strong on Ir, and can change which is lowest.", "r²SCAN+U can choose the wrong magnetic order, or give one to a crystal that really has none."], "caution": "Some of these results are doubtful; see the notes after them.", "structure": {"cell": {"a": 4.574, "c": 9.334}, "sites": [["Ni", "2a", 0, 0, 0], ["Ir", "2a", 0, 0, 0.3356], ["Sb", "2a", 0, 0, 0.6685], ["O", "4c", 0.1909, 0.1909, 0.4981], ["O", "4c", 0.1934, 0.1934, 0.1701], ["O", "4c", 0.2015, 0.2015, 0.8314]], "relaxed_in": "r²SCAN+U (U = 2.4 eV on Ni)", "starting_structure": "a calculated one from the Alexandria database"}, "values": {"sites": {"Ni": {"Vzz_1e21_V_per_m2": -2.28, "asymmetry": 0.14, "isotope": "61Ni", "quadrupole_coupling_size_MHz": 8.94, "highest_NQR_line_MHz": 4.49}, "Ir": {"Vzz_1e21_V_per_m2": 25.1, "asymmetry": 0.13, "Vzz_axis": "at right angles to c (towards a neighbouring O)", "isotope": "191Ir", "quadrupole_coupling_size_MHz": 495, "highest_NQR_line_MHz": 248}, "Sb": {"Vzz_1e21_V_per_m2": 8.26, "asymmetry": 0.28, "isotope": "121Sb", "quadrupole_coupling_size_MHz": 108, "highest_NQR_line_MHz": 32.0}, "O1": {"Vzz_1e21_V_per_m2": -9.09, "asymmetry": 0.78, "isotope": "17O", "quadrupole_coupling_size_MHz": 5.63, "highest_NQR_line_MHz": 1.54}, "O2": {"Vzz_1e21_V_per_m2": 9.65, "asymmetry": 0.89, "isotope": "17O", "quadrupole_coupling_size_MHz": 5.97, "highest_NQR_line_MHz": 1.61}, "O3": {"Vzz_1e21_V_per_m2": -10.0, "asymmetry": 0.89, "isotope": "17O", "quadrupole_coupling_size_MHz": 6.21, "highest_NQR_line_MHz": 1.67}}}, "ground_state": {"method": "r²SCAN+U", "program": "our DFT code", "energy_above_hull_meV_per_atom": 34, "magnetic_order": "antiferromagnetic"}, "notes_on_the_results": {"notes": ["Among the atoms of Ir, Vzz lies along 2 different directions.", "By Löwdin's projections in our DFT code, Ir's d orbitals hold 6.73 electrons, and dxy + dx²−y² − (dxz + dyz)/2 − dz² is +0.44, with z along the axis of Vzz. These counts move charge from anions to cations, so they compare only between sites with like neighbours, and to about 0.03 electron. A positive imbalance makes Vzz more positive, but uneven p orbitals, which aren't counted, often outweigh it.", "The gradient at Ir is less sure than the known error says.", "The gradient at Ni is less sure than the known error says. In our repeats of gradients over 0.3 × 10²¹ V/m² that passed our other checks, our DFT code's and VASP's sizes differed by over a quarter at 17 of 48 sites of Ni, against 4% of the sites of most other elements.", "Where the asymmetry is near 1, Vzz's sign and axis say little.", "The remaining notes are on the crystal's structure and ground state.", "The crystal has moments on Ir, which has no U, and in our tests on such compounds the gap in r²SCAN+U was typically a third of HSE06's.", "We don't give the band gap with spin–orbit coupling, which is in doubt."]}, "run_times": {"this_property": ["Our DFT code, r²SCAN+U single point with electric field gradients (36 atoms, 100 k-points, spin-polarised): 3.8 min on 4 vCPUs (Intel Xeon).", "Our DFT code, r²SCAN+U single point (36 atoms, 100 k-points, spin-polarised): 86 s on 16 vCPUs (AMD EPYC).", "Together these used 38 vCPU-minutes."]}}